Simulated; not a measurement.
{"material": "amorphous Si₆₉Al₂₅La₆ oxynitride with 55% N", "family": "silicate glasses and oxynitrides", "design": {"base": "Si", "second": "La", "second_percent": 6, "third": "Al", "third_percent": 25, "fourth": null, "fourth_percent": 0, "nitrogen": 55}, "nominal_atomic_percent": {"Al": 10.22, "La": 2.45, "N": 32.52, "O": 26.61, "Si": 28.2}, "method": "One cell of this glass, which learned potentials quenched from the melt and DFT then relaxed. One cell's values scatter about the glass's. Springs kept the hot anions from pairing. So fast a quench leaves more disorder than a real glass has, and the composition may really crystallise or unmix. VASP then calculated the cells in r²SCAN+rVV10 at one k-point, without spin. A cell counts as relaxed if no force is over 0.15 eV/Å. A learned potential proposes how the ions follow a strain or a field, and directions in which it slides are pinned. That can leave one cell's modulus a fifth too high. The moduli are Voigt's averages, an upper bound. Neighbours are counted within 1.32 times the cation's usual distance to its three nearest anions, and their means are over the cations. The mean bond length averages each kind of bond's median. The formation energy is from the elements' crystals and molecules, whose runs had their own cutoff and k-meshes, with no correction. The electrons' responses are plain r²SCAN's. The spectrum is of independent electrons on a finer mesh, with the empty bands raised by HSE06's shift. Tauc's line is fitted where α is 30,000 to 200,000 per cm, and no gap is given where it ends well below the cells' lowest transitions. The index is at 633 nm, from ε∞ in a finite field, with that spectrum's dispersion.", "check_against_measurements": {"summary": "Against measurements on dense films and bulk glasses of oxides and oxynitrides, this method's mean error, and its root-mean-square error in a change, were: density 1% low and 5% (45 cases); Young's modulus 18% low and 21% (29 cases); index 1% high and 3% (34 cases); dielectric constant κ 3% low and 37% (76 cases); Tauc gap 13% low and 23% (31 cases, and 1 with no value). Over amorphous materials of all sorts, they were 1% high and 2% for 50 bond lengths, and 1% high and 13% for 53 coordination numbers. No formation energy or thermal conductivity was compared.", "properties": {"density": {"bar": "met", "least_change_taken_as_resolved": "12%"}, "Young's modulus": {"bar": "missed, with an error in a change of 21% (23% among films), against a bar of 11% and 64% for predicting no change", "least_change_taken_as_resolved": "26%"}, "refractive index": {"bar": "missed, with an error in a change of 4.1% among films, against a bar of 3.5% and 19% for predicting no change", "least_change_taken_as_resolved": "7%"}, "dielectric constant κ": {"bar": "missed, with an error in a change of 37% (45% among films), against a bar of 15% and 90% for predicting no change", "least_change_taken_as_resolved": "57%"}, "Tauc gap": {"bar": "missed, with an error in a change of 23%, against a bar of 9% and 39% for predicting no change", "least_change_taken_as_resolved": "26%"}, "mean bond length": {"bar": "missed, with an error in a change of 2.7% among films, against a bar of 2% and 22% for predicting no change", "least_change_taken_as_resolved": "4%"}, "mean coordination number": {"bar": "missed, with an error in a change of 13% (15% among films), against a bar of 10% and 69% for predicting no change", "least_change_taken_as_resolved": "17%"}}}, "atoms_in_the_cell": {"Al": 11, "La": 2, "N": 33, "O": 28, "Si": 29}, "density_g_per_cm3": 3.108, "youngs_modulus_gpa": 171.639, "mean_coordination": 4.167, "mean_bond_length_angstrom": 1.812, "formation_energy_ev_per_atom": -1.98, "static_dielectric_constant": 8.318, "refractive_index": 1.839, "tauc_gap_ev": 5.529, "bulk_modulus_gpa": 119.077, "shear_modulus_gpa": 68.123, "electronic_dielectric_constant": 3.317, "hse06_gap_between_levels_at_gamma_ev": 4.94, "failures": [], "structure_from_the_learned_potential": {"cubic_cell_side_angstrom": 10.711, "positions_angstrom": {"Al": [[2.129, 10.032, 8.84], [7.232, 2.855, 1.676], [0.532, 8.743, 6.416], [4.569, 0.566, 1.949], [4.315, 1.441, 9.324], [1.336, 0.686, 1.107], [5.447, 5.905, 1.957], [0.738, 4.949, 3.574], [3.183, 6.107, 0.601], [1.262, 0.654, 3.765], [3.185, 4.557, 8.345]], "La": [[10.668, 8.149, 1.444], [8.461, 5.894, 9.707]], "N": [[2.677, 1.072, 2.46], [0.151, 4.546, 5.265], [5.458, 10.226, 3.338], [3.137, 5.846, 5.206], [10.105, 9.688, 5.33], [6.464, 3.147, 10.689], [4.056, 3.37, 1.719], [3.741, 3.261, 9.758], [9.581, 2.892, 6.924], [10.69, 7.171, 9.933], [1.856, 5.195, 10.423], [1.228, 2.635, 0.759], [10.382, 1.621, 4.531], [5.909, 1.457, 8.331], [0.735, 9.195, 8.132], [6.326, 4.435, 2.8], [4.603, 4.741, 7.208], [9.034, 2.467, 1.892], [4.528, 7.454, 6.981], [4.407, 3.294, 4.622], [6.177, 7.463, 2.607], [8.415, 0.565, 6.878], [2.317, 6.221, 8.047], [6.351, 9.515, 7.655], [6.857, 6.735, 8.018], [4.929, 5.549, 0.236], [0.073, 0.208, 2.35], [3.815, 9.262, 9.118], [8.214, 0.512, 3.896], [6.021, 1.831, 2.742], [1.602, 3.455, 8.509], [10.354, 7.232, 5.812], [3.697, 8.292, 3.895]], "O": [[2.055, 10.173, 0.005], [7.801, 8.236, 5.858], [2.635, 7.75, 0.448], [7.334, 3.759, 8.088], [2.709, 0.965, 8.389], [3.698, 6.097, 2.434], [5.886, 5.635, 5.335], [8.821, 8.387, 8.405], [8.601, 5.382, 6.533], [10.472, 4.771, 2.145], [9.629, 4.074, 10.457], [10.006, 9.585, 10.527], [1.433, 2.173, 6.24], [8.443, 1.765, 9.282], [4.399, 9.261, 1.365], [2.207, 8.177, 6.006], [8.119, 5.958, 3.835], [6.171, 0.81, 5.585], [8.893, 8.241, 3.431], [0.164, 1.137, 8.377], [1.798, 3.568, 3.305], [7.51, 3.587, 5.208], [4.445, 0.795, 0.21], [4.028, 9.912, 6.462], [1.372, 6.629, 3.306], [10.535, 5.528, 8.021], [2.094, 10.385, 4.87], [8.5, 6.932, 1.265]], "Si": [[4.337, 4.635, 5.512], [5.049, 8.709, 2.87], [8.196, 3.835, 6.695], [1.489, 1.968, 7.841], [10.245, 8.684, 9.213], [3.202, 9.314, 5.199], [5.605, 6.152, 7.123], [4.869, 3.846, 0.207], [9.509, 1.214, 2.943], [9.225, 8.253, 5.065], [4.719, 9.004, 7.682], [9.208, 0.383, 5.315], [7.479, 8.222, 7.48], [2.981, 6.82, 6.65], [7.025, 4.892, 4.335], [0.989, 6.075, 9.117], [6.978, 2.506, 9.162], [7.853, 7.167, 2.723], [2.935, 6.743, 3.749], [10.188, 3.553, 1.137], [6.497, 0.653, 3.982], [3.428, 9.113, 0.059], [6.65, 0.432, 7.111], [9.349, 1.534, 7.962], [2.512, 2.756, 2.141], [5.069, 3.222, 3.14], [10.213, 5.678, 6.391], [0.064, 2.91, 5.662], [1.979, 3.527, 10.152]]}}, "structure_relaxed_by_dft": {"cubic_cell_side_angstrom": 10.71, "positions_angstrom": {"Al": [[2.124, 10.04, 8.833], [7.232, 2.855, 1.671], [0.537, 8.749, 6.401], [4.572, 0.554, 1.954], [4.316, 1.444, 9.332], [1.326, 0.687, 1.107], [5.452, 5.909, 1.954], [0.725, 4.946, 3.566], [3.173, 6.117, 0.613], [1.259, 0.649, 3.755], [3.206, 4.532, 8.333]], "La": [[10.678, 8.151, 1.444], [8.48, 5.895, 9.68]], "N": [[2.674, 1.066, 2.457], [0.152, 4.542, 5.262], [5.444, 10.223, 3.355], [3.138, 5.834, 5.211], [10.092, 9.692, 5.338], [6.468, 3.163, 10.687], [4.052, 3.375, 1.72], [3.741, 3.262, 9.758], [9.588, 2.893, 6.93], [10.693, 7.176, 9.92], [1.846, 5.202, 10.447], [1.222, 2.635, 0.763], [10.381, 1.617, 4.527], [5.908, 1.458, 8.342], [0.737, 9.195, 8.121], [6.336, 4.431, 2.789], [4.619, 4.729, 7.202], [9.03, 2.458, 1.883], [4.532, 7.453, 6.973], [4.419, 3.288, 4.615], [6.179, 7.465, 2.615], [8.409, 0.574, 6.885], [2.343, 6.198, 8.059], [6.344, 9.516, 7.654], [6.862, 6.73, 8.015], [4.918, 5.557, 0.238], [0.07, 0.207, 2.346], [3.808, 9.26, 9.121], [8.205, 0.516, 3.896], [6.017, 1.824, 2.735], [1.606, 3.466, 8.514], [10.36, 7.233, 5.799], [3.685, 8.287, 3.901]], "O": [[2.059, 10.183, 0.005], [7.795, 8.233, 5.856], [2.621, 7.76, 0.472], [7.332, 3.756, 8.078], [2.715, 0.977, 8.398], [3.707, 6.105, 2.441], [5.889, 5.626, 5.325], [8.819, 8.392, 8.4], [8.602, 5.383, 6.531], [10.458, 4.761, 2.143], [9.633, 4.074, 10.446], [10.015, 9.588, 10.52], [1.434, 2.168, 6.246], [8.444, 1.773, 9.29], [4.397, 9.266, 1.374], [2.208, 8.166, 6.006], [8.131, 5.96, 3.832], [6.165, 0.814, 5.589], [8.889, 8.253, 3.43], [0.167, 1.146, 8.386], [1.792, 3.569, 3.306], [7.522, 3.588, 5.198], [4.453, 0.798, 0.219], [4.007, 9.916, 6.478], [1.368, 6.622, 3.299], [10.547, 5.536, 8.011], [2.071, 10.372, 4.871], [8.498, 6.915, 1.264]], "Si": [[4.346, 4.625, 5.509], [5.041, 8.707, 2.881], [8.202, 3.834, 6.69], [1.489, 1.978, 7.849], [10.25, 8.684, 9.201], [3.195, 9.314, 5.205], [5.611, 6.149, 7.119], [4.866, 3.855, 0.203], [9.503, 1.207, 2.94], [9.222, 8.254, 5.069], [4.715, 9.0, 7.685], [9.194, 0.383, 5.317], [7.471, 8.222, 7.481], [2.982, 6.813, 6.655], [7.035, 4.888, 4.323], [1.001, 6.072, 9.118], [6.977, 2.513, 9.165], [7.857, 7.174, 2.723], [2.931, 6.735, 3.759], [10.183, 3.542, 1.13], [6.491, 0.651, 3.985], [3.425, 9.117, 0.063], [6.644, 0.439, 7.117], [9.347, 1.536, 7.969], [2.516, 2.752, 2.15], [5.071, 3.219, 3.132], [10.216, 5.682, 6.383], [0.066, 2.904, 5.658], [1.974, 3.538, 10.159]]}}, "run_times": ["melt and quench on the learned potential PET-MAD-S 1.6 (with VASP's single points, to correct its pressure), 6 runs (98 to 103 atoms): 6,658 to 10,294 s each on 4 vCPUs (AMD EPYC).", "r²SCAN+rVV10 relaxation in VASP, 6 runs (98 to 103 atoms): 200 to 528 s each on 16 vCPUs (AMD EPYC, Intel Xeon).", "r²SCAN response to a field in VASP, 4 runs (98 to 103 atoms): 712 to 1,499 s each on 16 vCPUs (AMD EPYC, Intel Xeon).", "r²SCAN+rVV10 force constants in VASP, 4 runs (98 to 103 atoms): 482 to 870 s each on 16 vCPUs (AMD EPYC, Intel Xeon).", "r²SCAN+rVV10 elastic constants in VASP, 5 runs (98 to 103 atoms): 563 to 811 s each on 16 vCPUs (AMD EPYC, Intel Xeon).", "HSE06 levels in VASP, 4 runs (98 to 103 atoms): 73 to 141 s each on 16 vCPUs (AMD EPYC, Intel Xeon).", "r²SCAN optical spectrum in VASP, 4 runs (98 to 103 atoms): 336 to 781 s each on 16 vCPUs (AMD EPYC, Intel Xeon).", "r²SCAN+rVV10 elastic constants in VASP, with no result: 893 s on 16 vCPUs (AMD EPYC)."]}